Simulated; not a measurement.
{"step": "Rh(EtCp)(chd)* → Rh(chd)* + (EtCp)*", "covered_by": "H*, 16 in the cell, or 10.2 a nm²", "abbreviations": {"EtCp": "ethylcyclopentadienyl, C7H9", "chd": "1,3-cyclohexadiene, C6H8"}, "face": "Rh(111)", "about": "Part of a network of reactions for the thermal atomic layer deposition of Rh on itself. The slab was cut from the crystal at rev-vdW-DF2's lattice (a = 3.811 Å), and is 6.6 Å thick, with its lowest 50% of atoms held. In rev-vdW-DF2's tests of this slab with Cl, CO and an adatom, a finer k-mesh than the energies' moved an energy of adsorption by up to 0.01 eV (0.6%), a wider cell (where the site was the same) by 0.04 eV (2.1%), and more held layers by 0.06 eV (3.0%), where the percentages are of those energies' mean size. The clean slab has no moment in rev-vdW-DF2, but r²SCAN+rVV10 has a magnetic state that is 3 meV an atom lower, which isn't used.", "method": "Plane-wave PAW DFT in our DFT code. rev-vdW-DF2 made the structures and vibrations, from starts that learned potentials proposed, and r²SCAN+rVV10, optB88-vdW and RPBE are single points on those structures. optB88-vdW is close kin to rev-vdW-DF2, so their agreement shows little. RPBE has no dispersion, so it binds large fragments too weakly, to the slab and to each other. A star marks what is adsorbed. Energies are electronic, with no zero-point energy unless they say so. PET-MAD ran with D3 dispersion. The slab is Rh100, with its lowest 50 atoms held, in a cell of 1.57 nm² by 27.5 Å, with a dipole correction. Its k-mesh is 2×2 shifted for structures and 3×3 for energies, which are extrapolated from a Gaussian smearing of 0.2 eV. Each energy had a search for lower electronic states. rev-vdW-DF2's also tested for a magnet, and the other methods have spin only where it found one. In a bond or a structure the slab's atoms are marked (s) and the layer's (l), and z is from the slab's highest atom under the layer alone. Atoms count as bonded within 1.22 times the sum of their covalent radii plus 0.1 Å, and hollows of different stacking aren't told apart. Wavenumbers are with the slab held still, so by the reduced mass the stretch of a bond to one of its atoms is too low, by up to about half where that atom is much the lighter. The layer is held still too, so the stretch of a heavy atom's bond to one of its light atoms can be several times too low. The layer's copies are spectators, and whatever the equation names is added to them. Every structure has that same count, which stay whole on the slab but are arranged anew, and its energy is taken against the layer alone, as its own search arranged it, which needn't be the lowest way. What is added can squeeze the spectators into the rest of a small cell, which can cost more than on a wide face at this coverage. Only a metal atom that is added, bare or in a complex, may bond to spectators, and not if one of its ligands is their like. Any other bond to one counts as another species, and so as another step. Whether such a layer would form, or last at a process's temperature, isn't tested here. Each reactant and product is at its lowest found, in a cell of its own with the whole layer. But Rh(EtCp)(chd)* was sought by landing the free molecule, so a lower form may lie behind a barrier. A path may pass through such a form, and the values still count from the given one.", "the_layer_alone_in_rev-vdW-DF2": {"copies_by_their_bonds": {"H to 3 Rh": 16}}, "search": "The learned potential PET-MAD began 64 scans, tried tops in 256 further arrangements of the spectators, and refined the lowest. DFT tried 3 of its lowest paths, and a lower one may exist. Moves between sites, of the spectators too, are taken to be faster than the step.", "known_errors": ["Against 15 barriers of small molecules on Ru, Rh, Ir and NiAl, derived from measurements (three are those of functionals that match molecular beams, one of them RPBE), the mean absolute error was 0.41 eV (46% of the mean size) in rev-vdW-DF2, 0.50 (55%) in r²SCAN+rVV10, 0.35 (39%) in optB88-vdW and 0.16 (18%) in RPBE. On average rev-vdW-DF2 put the 7 from the gas 0.56 eV (77%) too low, the 5 splittings on the surface 0.29 eV (31%) too low and the 3 recombinations 0.28 eV (22%) too high. In rev-vdW-DF2, 29 differences between them of over 0.2 eV (0.87 on average) were 58% off, and 86% had the right sign. So rev-vdW-DF2 missed our pass mark (0.2 eV and 25%, with differences under 50% off and 85% right in sign). RPBE met it. Trends between faces are barely tested. No measured case had a halogen, a precursor or a large ligand, or was on Mo or a silicide.", "In all 26 whole reactions that were checked against tabulated enthalpies (of metal halides, carbonyls and RuO₄), all four methods put the way from the gaseous precursor to the film too far uphill, by a mean 1.6 to 1.9 eV a molecule (47% to 57% of the mean size). Their spread doesn't show this error, and how it's shared among the steps is unknown.", "That check is of clean faces. Among spectators only two values were checked, water's binding among O on Ru and CO's barrier to burning among O on Rh (with 0.44 of a layer, against the measured 0.5), and the mean absolute error was 0.18 eV (20% of the mean size) in rev-vdW-DF2, 0.33 (37%) in r²SCAN+rVV10, 0.18 (21%) in optB88-vdW and 0.27 (30%) in RPBE. These are too few for a pass.", "A lower arrangement may exist. A fragment that is no step's reactant has seldom had such a start.", "Of 161 random states and tops on covered faces, a search twice as long from another seed found one lower by over 0.1 eV for 29 (18%), by 1.12 eV at most, and only a higher one for 25. It found one for 1 of the 2 that had none.", "In 14 random cases with no spin in the narrower cells, VASP's r²SCAN+rVV10 gave the saddles' heights over their two ends within 0.008 eV of this program's on average (1.0% of their mean size), and 0.04 eV at worst."], "outcome": "The top is a saddle that was converged on DFT's forces, with a negative curvature along its mode. DFT relaxations from its two sides gave the structures before and after it. Those could stop at 0.05 eV/Å, so either may be a shelf and no true minimum. It's the highest point of a path of several stages, not all of which DFT followed. The saddle's mode hardly changes the reacting Rh–C distance, so it's mainly another motion, such as a turn, a slide or an approach to the slab.", "top_above_the_reactants_eV": {"covered": {"optB88-vdW": 0.59}}, "top_above_the_free_molecule_eV": {"covered": {"r²SCAN+rVV10": -1.22, "optB88-vdW": -0.79, "RPBE": 1.67, "signs": "differ, but only by RPBE's"}}, "rates": {"about": "By transition-state theory, at kT/h over the highest in free energy of the top and the two sides, with no tunnelling, diffusion or count of equivalent paths. Where two fragments meet, a constant is per site, and is to be multiplied by both coverages. The adsorbate's atoms vibrate harmonically on a rigid slab, with imaginary modes and those under 50 cm⁻¹ raised to that, which understates the entropy of what is loosely bound. They leave out the layer's own vibrations and the entropy of its arrangements. The products apart have no energy here, so no rise to them is counted.", "°C": [200, 300, 400], "forward": {"rev-vdW-DF2_zero_point_change_to_the_top_eV": -0.08, "rev-vdW-DF2_prefactor_over_the_top_at_300_°C_per_s": "7.2e+11", "log10_rate_constant_per_s": {"rev-vdW-DF2": [7.0, 7.9, 8.5], "r²SCAN+rVV10": [8.2, 8.9, 9.3], "optB88-vdW": [6.5, 7.4, 8.1], "RPBE": [0.0, 2.1, 3.6], "range": [8.2, 6.8, 5.7], "range_without_RPBE": [1.7, 1.5, 1.2]}}, "from_the_gas": {"about": "Of an ideal gas that is trapped at every collision, and then either leaves or takes this step, on 15 sites a nm². It assumes a free way to where the path begins, which may be a ready hole in the layer, so the real chance may be orders of magnitude lower.", "collisions_per_site_and_s_at_10_Pa": [4900.0, 4400.0, 4100.0], "log10_chance_per_collision_if_the_way_in_is_free": {"rev-vdW-DF2": [0.0, 0.0, -0.1], "r²SCAN+rVV10": [0.0, 0.0, 0.0], "optB88-vdW": [0.0, 0.0, -0.1], "RPBE": [-22.9, -19.8, -17.6], "range": [22.9, 19.8, 17.6], "range_without_RPBE": [0.0, 0.0, 0.1]}}}, "in_rev-vdW-DF2": {"apart": {"Rh(EtCp)(chd)*": "C to 1 Rh (×2)"}, "along_the_path": {"before": {"eV_against_the_top_on_the_structures_mesh": -0.04, "parting_Rh1–C12_Å": 2.2, "bonded": "C to 1 Rh (×5)"}, "top": {"eV_against_the_top_on_the_structures_mesh": 0.0, "parting_Rh1–C12_Å": 2.29, "bonded": "C to 1 Rh (×5)"}, "after": {"eV_against_the_top_on_the_structures_mesh": -2.36, "parting_Rh1–C12_Å": 3.88, "bonded": "Rh to 3 Rh; C to 1 Rh (×5)"}}, "at_the_top": {"bonds_to_the_slab_Å": {"C9–Rh(s)": [2.19], "C10–Rh(s)": [2.13], "C12–Rh(s)": [2.22], "C14–Rh(s)": [2.11], "C16–Rh(s)": [2.26]}, "own_bonds_Å": {"C2–C6": 1.53, "C6–C9": 1.51, "Rh1–C10": 2.37, "C9–C10": 1.49, "Rh1–C12": 2.29, "C10–C12": 1.46, "C12–C14": 1.47, "C9–C16": 1.44, "C14–C16": 1.47, "Rh1–C18": 2.09, "Rh1–C20": 2.09, "C18–C20": 1.44, "Rh1–C22": 2.15, "C20–C22": 1.42, "C22–C24": 1.51, "C24–C27": 1.54, "Rh1–C30": 2.16, "C18–C30": 1.42, "C27–C30": 1.5}, "bader_charge_e": 0.23, "bader_charges_e": {"Rh1": 0.37, "C2": 0.02, "C6": 0.06, "C9": -0.05, "C10": -0.17, "C12": -0.23, "C14": -0.07, "C16": -0.09, "C18": -0.07, "C20": -0.07, "C22": -0.05, "C24": 0.04, "C27": 0.04, "C30": -0.04}, "work_function_eV": {"the_layer_alone": 5.46, "with_it": 3.77}, "wavenumbers_cm-1": "38i 30 48 62 69 71 76 99 108 133 156 170 223 228 245 309 331 354 358 387 439 444 509 548 564 573 578 608 647 730 748 754 755 789 804 820 833 846 867 870 893 921 935 950 967 975 984 997 1022 1034 1053 1055 1106 1113 1125 1161 1178 1210 1233 1242 1259 1262 1282 1303 1322 1329 1357 1376 1389 1393 1400 1410 1426 1438 1443 1453 2632 2719 2869 2869 2873 2891 2904 2921 2922 2986 3008 3039 3043 3043 3077 3091 3097", "to_the_nearest_spectators_Å": ["H17–H(l) 2.46", "H11–H(l) 2.47", "H5–H(l) 2.50"]}}, "notes": ["The clean face's top is no saddle.", "In RPBE the reactant lies above the free molecule at this structure, so barriers and rates from that state mean little there."], "doubts": ["The barrier to getting through the layer from the gas has no estimate here, and may be what limits this step."], "run_times": ["a search for a fragment's layers with the learned potential PET-MAD (137 atoms): 1,607 s on 16 vCPUs (AMD EPYC).", "anneals by molecular dynamics, and relaxations with a learned potential, and not DFT (116 atoms): 69 s on one shared H100.", "relaxations with a learned potential, and not DFT (116 atoms): 1 s on one shared H100.", "rev-vdW-DF2 relaxation of a slab in our DFT code, 4 runs (116 atoms): 57 to 90 s each on 16 vCPUs (AMD EPYC).", "rev-vdW-DF2 single point on a slab in our DFT code, with a search for lower electronic states, 3 runs (116 atoms): 74 to 1,194 s each on 16 vCPUs (AMD EPYC).", "a search for a fragment's poses with the learned potential PET-MAD (131 atoms): 1,600 s on 16 vCPUs (AMD EPYC).", "a search for a step's saddles with the learned potential PET-MAD, 2 runs (131 to 147 atoms): 7,043 to 10,838 s each on 16 vCPUs (Intel Xeon).", "a search for a fragment's poses among spectators with the learned potential PET-MAD (147 atoms): 482 s on 16 vCPUs (AMD EPYC).", "rev-vdW-DF2 search for a saddle and its ends in our DFT code, with the learned potential PET-MAD choosing the steps (147 atoms): 3,387 s on 16 vCPUs (Intel Xeon).", "r²SCAN+rVV10 single point on a slab in our DFT code, with a search for lower electronic states, 2 runs (116 to 147 atoms): 533 to 574 s each on 16 vCPUs (AMD EPYC).", "optB88-vdW single point on a slab in our DFT code, with a search for lower electronic states, 2 runs (116 to 147 atoms): 119 to 243 s each on 16 vCPUs (AMD EPYC, Intel Xeon).", "RPBE single point on a slab in our DFT code, with a search for lower electronic states, 2 runs (116 to 147 atoms): 107 to 121 s each on 16 vCPUs (AMD EPYC).", "a run of our DFT code that needed more memory (147 atoms): 980 s on 16 vCPUs (AMD EPYC).", "rev-vdW-DF2 single point on a slab in our DFT code, with a search for lower electronic states (147 atoms): 640 s on 32 vCPUs (Intel Xeon).", "rev-vdW-DF2 force constants of an adsorbate by finite differences in our DFT code, 6 runs (147 atoms): 1,100 to 1,847 s each on 16 vCPUs (AMD EPYC, Intel Xeon)."]}